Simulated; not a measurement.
{"formula": "MoSeS", "space_group": "R3m", "property": "quasiparticle band gap", "method": {"name": "G₀W₀ from r²SCAN, without phonons or spin–orbit coupling, but for the values that name the coupling", "program": "dft", "known_error": "In our tests on nine chalcogenides, nitrides and silicides of early transition metals, G₀W₀ from r²SCAN missed the measured gap by 0.15 eV on average, and was usually too wide."}, "notes": ["For the gap with spin–orbit coupling, each band edge is moved as the coupling moves it in r²SCAN.", "The DFT code gives the quasiparticle levels, and our own scripts extrapolate them in plane waves and k-points and interpolate them onto a denser mesh of k-points.", "Coordinates of k are in the reciprocal axes of the conventional cell."], "values": {"band_gap_eV": 1.27, "gap_type": "indirect", "valence_top_at": "zone-boundary point k = (0, 0, 1.5)", "conduction_bottom_at": "near k = (0.18, 0.18, 0)", "least_direct_gap_eV": 1.96, "least_direct_gap_at": "near k = (0.33, 0.33, 0.5)", "numerical_error_eV": 0.08, "quasiparticle_weight_at_valence_top": 0.74, "quasiparticle_weight_at_conduction_bottom": 0.76, "gap_between_the_same_states_in_r²SCAN_eV": 0.95, "gap_between_the_same_states_with_bare_exchange_eV": 5.5, "band_gap_with_spin_orbit_eV": 1.25, "least_direct_gap_with_spin_orbit_eV": 1.87}, "measured": ["Measured on MoSSe (P3m1): band gap 1.96 eV (film, 1 layer, 13 K, scanning tunnelling spectroscopy).", "Measured on MoSSe (Janus 1H monolayer, P3m1): optical gap 1.75 eV (monolayer, 77 K, photoluminescence)."], "structure": {"cell": {"a": 3.24, "c": 19.014}, "sites": [["Mo", "3a", 0, 0, 0], ["Se", "3a", 0, 0, 0.4223], ["S", "3a", 0, 0, 0.2534]], "relaxed_in": "r²SCAN+rVV10", "starting_structure": "a calculated one from the Open Quantum Materials Database"}, "ground_state": {"method": "r²SCAN+rVV10", "program": "dft", "energy_above_hull_meV_per_atom": 7, "band_gap_eV": 0.93, "magnetic_order": "none"}, "notes_on_the_results": {"notes": ["G₀W₀ starts from r²SCAN without rVV10, whose gap on this structure is 0.95 eV.", "On 256 k-points, with the screening and the empty bands cut off at 100 eV, G₀W₀'s gap is an unconverged 1.20 eV. Extrapolating the mesh, from 128 and 256 points, changes that by 0.00 eV. Extrapolating the basis, by runs with harder PAW files and cutoffs of up to 400 eV on a coarser mesh, and by a remainder that is fitted to higher cutoffs in small cells, changes it by +0.06 eV. An edge lies between the mesh's points, where the correction is interpolated. The numerical error is about ±0.08 eV, mostly from carrying the basis's effect from the coarser mesh to the edge states."]}, "run_times": {"this_property": ["G₀W₀@r²SCAN quasiparticle energies with their ground state, 6 runs (3 atoms): from 6 s (16 k-points, 149 bands, 100 eV screening cutoff) to 28 s (16 k-points, 1,065 bands, 400 eV screening cutoff) on 4 vCPUs (AMD EPYC), summing to 1.7 min.", "r²SCAN+rVV10 single point with band energies, 2 runs (3 atoms, 400 k-points): 6 s (bands at 3 k-points) and 7 s (bands at 31 k-points) on 4 vCPUs (AMD EPYC).", "r²SCAN single point, 2 runs (3 atoms): 4 s (196 k-points) and 4 s (722 k-points) on 4 vCPUs (AMD EPYC).", "r²SCAN single point with band energies, 3 runs (3 atoms, 196 k-points): from 3 s (bands at 37 k-points) to 5 s (bands at 3 k-points) on 4 vCPUs (AMD EPYC), summing to 13 s.", "r²SCAN+SOC single point with band energies (3 atoms, 196 k-points, with a search for the band edges over many further k-points): 12 s on 4 vCPUs (AMD EPYC).", "Together these used 9.8 vCPU-minutes."]}}